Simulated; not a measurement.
{"formula": "Ba2OsH6", "space_group": "Fm-3m", "property": "relaxed structure and formation energy", "method": {"name": "r²SCAN", "program": "dft", "known_error": "On compounds other than oxides and halides in our tests, it missed measured formation enthalpies by 0.06 eV per atom and volumes by 1.6% on average. Its competing phases and elements may have used one too. Put on one zero, their energies agreed within 0.13 meV per atom in nine of ten, but about one magnetic run in fifty ended in another state."}, "notes": ["A learned potential took the relaxation's first steps, and DFT finished it. No distortion of lower symmetry was looked for, except any that an order of spins or orbitals brings, so the crystal may be unstable against one.", "The values with spin–orbit coupling rest on a further run, with no atom moved. All the others leave it out.", "The hull is built from a list of measured and predicted phases of these elements, in the same method. Most of those were relaxed by a learned potential and then loosely by DFT, which in a few left the potential's cell as it was.", "In our tests the cohesive energies of 22 transition metals missed by 0.4 eV per atom on average, and a compound carries its elements' errors in proportion.", "The formation energy leaves out zero-point energy, which matters with so much hydrogen.", "The formation energy is relative to bcc Ba, hcp Os and H₂ molecules.", "Our list of phases has no other structure of this formula, so none was compared.", "The gap in r²SCAN is typically 20 to 30% too narrow, by our tests.", "With spin–orbit coupling a gap in r²SCAN is usually too narrow, so it needn't be nearer the real one than the gap without."], "structure": {"cell": {"a": 8.056}, "sites": [["Ba", "8c", 0.25, 0.25, 0.25], ["Os", "4a", 0, 0, 0], ["H", "24e", 0.215, 0, 0]], "relaxed_in": "r²SCAN", "before_relaxation": {"source": "a calculated one from the Materials Project", "space_group": "Fm-3m", "cell": {"a": 8.092}, "sites": [["Ba", "8c", 0.25, 0.25, 0.25], ["Os", "4a", 0, 0, 0], ["H", "24e", 0.2141, 0, 0]]}}, "values": {"formation_energy_eV_per_atom": -0.65, "energy_above_hull_meV_per_atom": 0, "cohesive_energy_eV_per_atom": 3.56, "band_gap_eV": 2.25, "gap_is_direct": false, "least_direct_gap_eV": 2.53, "density_g_per_cm3": 5.98, "volume_Å3_per_atom": 14.52, "magnetic_order": "none", "formation_energy_with_spin_orbit_eV_per_atom": -0.648, "band_gap_with_spin_orbit_eV": 2.01, "least_direct_gap_with_spin_orbit_eV": 2.33, "dimensions_of_bonding": 3, "is_polar": false, "nearest_neighbours_Å": {"Os–H": 1.73, "Ba–H": 2.86}, "neighbours": {"Ba": "12 H at 2.86 Å [BaH₁₂ cuboctahedron]", "Os": "6 H at 1.73 Å [OsH₆ octahedron]", "H": "1 Os at 1.73 Å and 4 Ba at 2.86 Å"}, "shortest_distances_of_other_pairs_Å": {"Ba–Os": 3.49}, "lowest_mixture_of_other_formulas": [{"formula": "BaH2", "space_group": "Pnma", "share_of_atoms": 0.556, "formation_energy_eV_per_atom": -0.637, "structure_is_from": "the Materials Project"}, {"formula": "BaOsH8", "space_group": "I-4m2", "share_of_atoms": 0.37, "formation_energy_eV_per_atom": -0.381, "structure_is_from": "our own calculations"}, {"formula": "Os", "share_of_atoms": 0.074}], "energy_above_that_mixture_meV_per_atom": -155}, "notes_on_the_results": {"notes": ["Through its 12 H, Ba shares faces with 6 Ba and 4 Os, and corners with 12 Ba. Through its 6 H, Os shares faces with 8 Ba.", "The relaxed crystal is itself among the listed phases, one from the Materials Project, and the Materials Project or the COD lists a sample in its space group.", "No moments survive from a start with parallel spins.", "The band gap is indirect, from Γ to X. The least direct gap lies at W."]}, "run_times": {"relaxation_and_ground_state": ["r²SCAN single point, 3 runs (9 atoms): from 5 s (4×4×4 k-mesh) to 9 s (7×7×7 k-mesh) on 4 vCPUs, summing to 20 s.", "r²SCAN relaxation (9 atoms, 4×4×4 k-mesh, 5 steps): 5 s on 4 vCPUs (Intel Xeon).", "r²SCAN single point with band energies, 2 runs (9 atoms, 4×4×4 k-mesh): 6 s (bands at 33 k-points) and 6 s (bands at 21 k-points) on 4 vCPUs (AMD EPYC).", "r²SCAN+SOC single point with band energies (9 atoms, 4×4×4 k-mesh, bands at 10 k-points): 8 s on 4 vCPUs (AMD EPYC).", "r²SCAN+SOC single point with band energies (9 atoms, 4×4×4 k-mesh, with a search for the band edges over many further k-points): 5 s on 16 vCPUs (AMD EPYC).", "Together these used 4.3 vCPU-minutes."]}}